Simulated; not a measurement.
{"formula": "Mg4Rh2GeSi", "space_group": "P-6m2", "property": "relaxed structure and formation energy", "method": {"name": "r²SCAN", "program": "dft", "known_error": "On alloys and other crystals with few anions or none in our tests, it missed measured formation enthalpies by 0.05 eV per atom and volumes by 1.5% on average. Its competing phases and elements may have used any of our builds. Put on one zero, their energies agreed within 0.13 meV per atom in nine of ten, but about one magnetic run in fifty ended in another state."}, "notes": ["A learned potential took the relaxation's first steps, and DFT finished it. No distortion of lower symmetry was looked for, except any that an order of spins or orbitals brings, so the crystal may be unstable against one.", "The hull is built from a list of measured and predicted phases of these elements, in the same method. Most of those were relaxed by a learned potential and then loosely by DFT, which in a few left the potential's cell as it was.", "In our tests the cohesive energies of 22 transition metals missed by 0.4 eV per atom on average, and a compound carries its elements' errors in proportion.", "The states at the Fermi level are averaged over about 0.1 eV.", "A label such as Mg1 counts that element's sites, in the structure's order.", "Our list of phases has no other structure of this formula, so none was compared."], "structure": {"cell": {"a": 4.217, "c": 8.827}, "sites": [["Mg", "2g", 0, 0, 0.3369], ["Mg", "2h", "1/3", "2/3", 0.1676], ["Rh", "1a", 0, 0, 0], ["Rh", "1d", "1/3", "2/3", 0.5], ["Ge", "1e", "2/3", "1/3", 0], ["Si", "1f", "2/3", "1/3", 0.5]], "relaxed_in": "r²SCAN", "before_relaxation": {"source": "a calculated one from the Open Quantum Materials Database", "space_group": "P-6m2", "cell": {"a": 4.255, "c": 8.821}, "sites": [["Mg", "2g", 0, 0, 0.3354], ["Mg", "2h", "1/3", "2/3", 0.1684], ["Rh", "1a", 0, 0, 0], ["Rh", "1d", "1/3", "2/3", 0.5], ["Ge", "1e", "2/3", "1/3", 0], ["Si", "1f", "2/3", "1/3", 0.5]]}}, "values": {"formation_energy_eV_per_atom": -0.548, "energy_above_hull_meV_per_atom": 22, "cohesive_energy_eV_per_atom": 3.83, "band_gap_eV": 0.0, "states_at_fermi_level_per_eV_per_atom": 0.22, "unenhanced_sommerfeld_coefficient_mJ_per_K2_per_mol_of_atoms": 0.51, "density_g_per_cm3": 4.93, "volume_Å3_per_atom": 17.0, "magnetic_order": "none", "dimensions_of_bonding": 3, "is_polar": false, "nearest_neighbours_Å": {"Rh–Ge": 2.43, "Rh–Si": 2.43, "Mg–Rh": 2.83}, "neighbours": {"Mg1": "4 Rh (3 at 2.83 and 1 at 2.97 Å), 3 Si at 2.83 Å and 4 Mg (3 at 2.86 and 1 at 2.88 Å)", "Mg2": "4 Rh (3 at 2.85 and 1 at 2.93 Å), 3 Ge at 2.85 Å and 4 Mg (3 at 2.86 and 1 at 2.96 Å)", "Rh1": "3 Ge at 2.43 Å and 8 Mg (6 at 2.85 and 2 at 2.97 Å)", "Rh2": "3 Si at 2.43 Å and 8 Mg (6 at 2.83 and 2 at 2.93 Å)", "Ge": "3 Rh at 2.43 Å and 6 Mg at 2.85 Å", "Si": "3 Rh at 2.43 Å and 6 Mg at 2.83 Å"}, "lowest_mixture_of_other_formulas": [{"formula": "Mg2Ge", "space_group": "Fm-3m", "share_of_atoms": 0.375, "formation_energy_eV_per_atom": -0.351, "structure_is_from": "the Materials Project"}, {"formula": "Mg2Rh3Si", "space_group": "Cmmm", "share_of_atoms": 0.25, "formation_energy_eV_per_atom": -0.768, "structure_is_from": "Alexandria"}, {"formula": "Mg3Rh2Si", "space_group": "Fd-3m", "share_of_atoms": 0.25, "formation_energy_eV_per_atom": -0.612, "structure_is_by_analogy": true}, {"formula": "MgRhSi", "space_group": "Pnma", "share_of_atoms": 0.125, "formation_energy_eV_per_atom": -0.745, "structure_is_from": "OQMD"}], "energy_above_that_mixture_meV_per_atom": 22}, "notes_on_the_results": {"notes": ["The formation energy is relative to hcp Mg, fcc Rh, diamond Ge and diamond Si.", "The relaxed crystal is itself among the listed phases, one from OQMD.", "No moments survive from a start with parallel spins."]}, "run_times": {"relaxation_and_ground_state": ["The learned potential PET-MAD, first guess at the structure, which DFT may not use (8 atoms): 12 s on 4 vCPUs (AMD EPYC).", "r²SCAN single point, 4 runs (8 atoms): from 9 s (324 k-points, light settings) to 17 s (864 k-points) on 4 vCPUs (AMD EPYC), summing to 51 s.", "r²SCAN relaxation (8 atoms, 405 k-points, 5 steps): 18 s on 4 vCPUs (AMD EPYC).", "r²SCAN single point with band energies (8 atoms, 500 k-points, bands at 158 k-points): 32 s on 4 vCPUs (AMD EPYC).", "Together these used 7.5 vCPU-minutes."]}}